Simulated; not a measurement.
{"formula": "C2H6O2", "space_group": "P2_12_12_1", "property": "self-trapping of a carrier as a small polaron", "of": {"carrier": "electron"}, "method": {"name": "r²SCAN+rVV10 supercell at one k-point, searched from several distortions in PBEsol, with the carrier's self-interaction avoided by taking its energy from an orbital of the distorted, neutral cell and its forces from a run with a twentieth of it", "program": "VASP 6.6.1, with our DFT code for the permittivities", "known_error": "In 34 cases in oxides and halides, of which only three were free holes, it agreed with measurement on whether a carrier traps itself."}, "notes": ["A starting distortion around a single atom was calculated for C, and for no other element.", "Only a few of the crystal's bonds and sites were distorted, so a trap elsewhere isn't ruled out.", "The remaining notes are on the crystal's structure and ground state.", "In a crystal of molecules, the gap in r²SCAN+rVV10 was typically 35 to 45% narrower than by G₀W₀ in our tests."], "values": {"trapping_energy_eV": 0.0}, "structure": {"cell": {"a": 4.803, "b": 6.724, "c": 9.124}, "sites": [["C", "4a", 0.0257, -0.0099, 0.3712], ["C", "4a", 0.1009, 0.9786, 0.5315], ["H", "4a", 0.0122, 0.8437, 0.5798], ["H", "4a", 0.0934, 0.6014, 0.8026], ["H", "4a", 0.1069, 0.8591, 0.3144], ["H", "4a", 0.122, 0.1219, 0.3224], ["H", "4a", 0.1612, 0.3726, 0.6228], ["H", "4a", 0.1717, 0.0289, 0.0421], ["O", "4a", 0.0054, 0.649, 0.894], ["O", "4a", 0.2318, 0.5056, 0.6502]], "relaxed_in": "r²SCAN+rVV10", "starting_structure": "a measured one from the Crystallography Open Database"}, "ground_state": {"method": "r²SCAN+rVV10", "program": "our DFT code", "energy_above_hull_meV_per_atom": 157, "magnetic_order": "none"}, "notes_on_the_results": {"notes": ["The supercell has 160 atoms, and its images lie 11.3 Å apart. In that cell, at one mean-value k-point, away from Γ, VASP relaxed three starting distortions with PBEsol, in which none bound the electron, and then the likeliest of them with r²SCAN+rVV10. In r²SCAN+rVV10, at that k-point, the undistorted cell's lowest empty orbital is 51% on C, 25% on O and 25% on H, counting only what lies within spheres about the atoms, which would miss much of it if it is s-like.", "No self-trapped electron was found. From the likeliest starting structure it spread too far to count as localised in both functionals, even when the forces that it exerts on the atoms were artificially increased. So the trapping energy is given as 0. A large polaron, wider than the cell, isn't ruled out.", "The remaining notes are on the crystal's structure and ground state.", "Its volume ends 8% smaller than in the measured structure from which it began. The calculation leaves out thermal and zero-point expansion."]}, "run_times": {"this_property": ["Our DFT code, r²SCAN single point (40 atoms, 36 k-points): 8 s on 4 vCPUs (Intel Xeon).", "Our DFT code, r²SCAN single point (40 atoms, 120 k-points): 8 s on 16 vCPUs (AMD EPYC).", "Our DFT code, r²SCAN single point with band energies (40 atoms, 36 k-points, bands at 69 k-points): 13 s on 16 vCPUs (AMD EPYC).", "Our DFT code, r²SCAN single point with band energies (40 atoms, 36 k-points, bands at 10 k-points): 17 s on 4 vCPUs (Intel Xeon).", "Our DFT code, r²SCAN DFPT Γ-point phonons, permittivity and Born charges with their ground state (40 atoms, 36 k-points, further k-points of its own for the field's response): 67 s on 16 vCPUs (Intel Xeon)."]}}